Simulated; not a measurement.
{"formula": "NaAg4Br6", "space_group": "Amm2", "property": "electric field gradients and quadrupole couplings", "method": {"name": "r²SCAN+rVV10", "program": "dft", "known_error": "In our tests on 74 crystals, 83 quadrupole couplings of various elements lay typically 10% from the measured ones, and within 25% four times in five, though small ones can be far off."}, "notes": ["The gradients are for atoms at rest. Vzz is the tensor's principal value of largest size. A coupling is the size of eQVzz/h, for the isotope's tabulated quadrupole moment Q (Stone, IAEA, INDC(NDS)-0833, 2021). A site's number counts its element's sites in the structure's order."], "caution": "Some of these results are doubtful; see the notes after them.", "structure": {"cell": {"a": 5.905, "b": 5.566, "c": 16.734}, "sites": [["Na", "2a", 0, 0, 0], ["Ag", "2a", 0, 0, 0.3277], ["Ag", "2a", 0, 0, 0.6601], ["Ag", "2b", 0.5, 0, 0.5004], ["Ag", "2b", 0.5, 0, 0.8239], ["Br", "2a", 0, 0, 0.1668], ["Br", "2a", 0, 0, 0.4933], ["Br", "2a", 0, 0, 0.8273], ["Br", "2b", 0.5, 0, 0.3349], ["Br", "2b", 0.5, 0, 0.6621], ["Br", "2b", 0.5, 0, 0.9899]], "relaxed_in": "r²SCAN+rVV10", "starting_structure": "a calculated one from the Alexandria database"}, "values": {"sites": {"Na": {"Vzz_1e21_V_per_m2": 0.36, "asymmetry": 0.69, "isotope": "23Na", "quadrupole_coupling_size_MHz": 0.91, "highest_NQR_line_MHz": 0.49}, "Ag1": {"Vzz_1e21_V_per_m2": 2.34, "asymmetry": 0.89}, "Ag2": {"Vzz_1e21_V_per_m2": 2.14, "asymmetry": 0.39}, "Ag3": {"Vzz_1e21_V_per_m2": 1.98, "asymmetry": 0.03}, "Ag4": {"Vzz_1e21_V_per_m2": 1.58, "asymmetry": 0.34}, "Br1": {"Vzz_1e21_V_per_m2": -28.4, "asymmetry": 0.69, "Vzz_axis": "along a", "isotope": "79Br", "quadrupole_coupling_size_MHz": 212, "highest_NQR_line_MHz": 114}, "Br2": {"Vzz_1e21_V_per_m2": 15.8, "asymmetry": 0.68, "Vzz_axis": "along c (towards a neighbouring Ag)", "isotope": "79Br", "quadrupole_coupling_size_MHz": 118, "highest_NQR_line_MHz": 63.3}, "Br3": {"Vzz_1e21_V_per_m2": 11.3, "asymmetry": 0.01, "Vzz_axis": "along b (towards a neighbouring Ag)", "isotope": "79Br", "quadrupole_coupling_size_MHz": 84.6, "highest_NQR_line_MHz": 42.3}, "Br4": {"Vzz_1e21_V_per_m2": 13.3, "asymmetry": 0.13, "Vzz_axis": "along b (towards a neighbouring Ag)", "isotope": "79Br", "quadrupole_coupling_size_MHz": 99.5, "highest_NQR_line_MHz": 49.9}, "Br5": {"Vzz_1e21_V_per_m2": -32.0, "asymmetry": 0.81, "Vzz_axis": "along b", "isotope": "79Br", "quadrupole_coupling_size_MHz": 239, "highest_NQR_line_MHz": 132}, "Br6": {"Vzz_1e21_V_per_m2": 17.4, "asymmetry": 0.74, "Vzz_axis": "along b (towards a neighbouring Ag)", "isotope": "79Br", "quadrupole_coupling_size_MHz": 130, "highest_NQR_line_MHz": 70.7}}}, "ground_state": {"method": "r²SCAN+rVV10", "program": "dft", "energy_above_hull_meV_per_atom": 20, "magnetic_order": "none"}, "notes_on_the_results": {"notes": ["By Löwdin's projections, Br1's p orbital along the axis of Vzz holds 1.99 electrons, and the two across it 1.78 each on average; Br5's p orbital along the axis of Vzz holds 1.98 electrons, and the two across it 1.76 each on average; Br6's p orbital along the axis of Vzz holds 1.76 electrons, and the two across it 1.89 each on average. These counts move charge from anions to cations, so they compare only between sites with like neighbours, and to about 0.03 electron. In our tests such counts followed large changes of a gradient, but not always those of about 10%.", "At Na, Ag1, Ag2, Ag3 and Ag4, a coarser mesh of k-points may change the gradient by up to a quarter, or by 0.04 × 10²¹ V/m² where it is small.", "Where the asymmetry is near 1, Vzz's sign and axis say little.", "The remaining notes are on the crystal's structure and ground state.", "The crystal's relaxation began in space group P1 with 11 atoms in the primitive cell, and ended within 0.03 Å of the higher symmetry of space group Amm2.", "The ground state's Fermi level lies about 0.2 eV below a gap of about 1.9 eV, with 1 hole between them for every 11 atoms.", "By the formula's charges, there are holes on its Ag or its anions, which r²SCAN+rVV10 may spread too far. So the real crystal may have moments or a gap, as most other salts with such holes do in our calculations."]}, "run_times": {"this_property": ["r²SCAN+rVV10 single point with electric field gradients, 2 runs (11 atoms): 50 s (324 k-points) and 70 s (672 k-points) on 16 vCPUs (Intel Xeon).", "r²SCAN+rVV10 single point (11 atoms, 324 k-points): 92 s on 16 vCPUs (Intel Xeon).", "Together these used 57 vCPU-minutes."]}}